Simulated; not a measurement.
{"conductor": "Hf (hcp)", "boundary": "(10-11)[1-210] symmetric tilt boundary", "disorientation_deg": 57, "series": ["The resistance of grain boundaries in Hf (hcp): symmetric tilt about [1-210]", "The resistance of grain boundaries in Hf (hcp): twins by 180° about the boundary's normal", "The resistance of the (10-11)[1-210] symmetric tilt boundary in hcp conductors"], "method": "Landauer transmission at zero bias between two semi-infinite perfect crystals, from plane-wave PAW DFT in our DFT code, in r²SCAN, PBEsol, LAK (the meta-GGA of Lebeda, Aschebrock and Kümmel) and PBEsol+SOC (with spin–orbit coupling), all on one structure. The junction's potential comes from a slab of 38 atoms, with about 15 Å or more of each crystal, k-points that span 38 Å or more, a Gaussian smearing of 0.1 eV and no search for lower electronic states. Each crystal's potential comes from a bulk run of its own. The plane waves fade out smoothly around 330 eV in r²SCAN, 300 eV in PBEsol, 570 eV in LAK and 300 eV in PBEsol+SOC. The conductance per area, G, is averaged over the electrons' energies at 300 K, with the atoms at rest, and is summed over 948 inequivalent k-points in r²SCAN, which the program refined. With G₁ and G₂ the perfect crystals' ballistic conductances, the specific resistance is 1/G − (1/G₁ + 1/G₂)/2, a formula that takes the arriving electrons' directions to be randomised. 1 fΩ m² is 10⁻¹⁵ Ω m². In r²SCAN, PBEsol, LAK and PBEsol+SOC we left out the program's second self-consistent run, at 300 K and on refined k-points.", "structure_found_by": "The clean boundary is flat, ordered and at 0 K. 2,972 trials on interatomic potentials, ranked by the learned potential PET-MAD, proposed its forms. r²SCAN relaxed the best in a periodic bicrystal, whose boundaries are about 12 Å apart, and this is the lowest that ended soundly, or the simplest that ties with it. It was then set between two perfect crystals at r²SCAN's lattice, which were held at the offset of that bicrystal's grains, and r²SCAN relaxed the 17 Å between them again, in a slab with about 7 Å or more of each.", "tests": "On 15 ordered grain boundaries in 11 conductors, 25 Å of each crystal in the slab changed the resistance by at most 0.5%. Relaxing a region about 10 Å thicker around each of those boundaries changed its resistance by at most 2%. As a second code, SIESTA with TBtrans repeated 200 of our smaller ordered boundaries in PBEsol, on the same structures and by the same formula. Of those, 95 had a guest, and 183 were drawn at random. It gave no result on 2 more. Our DFT code's whole resistance differed from SIESTA's by a median 1.3%, and by at most 20%.", "lab_check": "This method missed its lab check. As a share of what measured polycrystals show for each boundary crossed, which is itself uncertain by up to twofold, the median resistance of clean coincidence boundaries was about 90% in Al, 20% in Cu and 20% in Ni. Against less certain measurements it was about 50% in Au and 80% in Mo. Aluminium's coherent twin resisted 9 times as much as in its one measurement, in each of two programs. Earlier studies by this method missed too, as real boundaries in bulk metals resisted more than the calculated ones.", "results": {"r²SCAN": {"specific_resistance_fOhm_m2": 1.81, "conductance_per_fOhm_m2": 0.2688, "perfect_crystal's_ballistic_conductance_per_fOhm_m2": 0.522, "percent_of_channels_reflected": 48.5, "program's_estimate_of_the_k_sum's_error_in_the_conductance_percent": 0.6}, "PBEsol": {"specific_resistance_fOhm_m2": 1.84, "conductance_per_fOhm_m2": 0.2697, "perfect_crystal's_ballistic_conductance_per_fOhm_m2": 0.537, "percent_of_channels_reflected": 49.7, "program's_estimate_of_the_k_sum's_error_in_the_conductance_percent": 0.6}, "LAK": {"specific_resistance_fOhm_m2": 1.69, "conductance_per_fOhm_m2": 0.274, "perfect_crystal's_ballistic_conductance_per_fOhm_m2": 0.512, "percent_of_channels_reflected": 46.4, "program's_estimate_of_the_k_sum's_error_in_the_conductance_percent": 0.6}, "PBEsol+SOC": {"specific_resistance_fOhm_m2": 1.93, "conductance_per_fOhm_m2": 0.2603, "perfect_crystal's_ballistic_conductance_per_fOhm_m2": 0.523, "percent_of_channels_reflected": 50.2, "program's_estimate_of_the_k_sum's_error_in_the_conductance_percent": 0.7}}, "range_across_methods_as_percent_of_their_mean": 12.9, "resistivity_that_one_such_boundary_across_a_line_every_10_nm_would_add_uOhm_cm": {"r²SCAN": 18.1, "PBEsol": 18.4, "LAK": 16.9, "PBEsol+SOC": 19.3}, "copper_calculated_likewise": {"boundary": "Σ5 (210)[001] symmetric tilt boundary", "specific_resistance_fOhm_m2": {"r²SCAN": 0.142, "PBEsol": 0.14, "LAK": 0.146}, "this_boundary's_over_that": {"r²SCAN": 13, "PBEsol": 13, "LAK": 12}}, "the_boundary": {"about": "In r²SCAN, for the clean boundary in the periodic bicrystal. A bond joins atoms within 3.84 Å. An atom is disturbed if its neighbours lie, as a root mean square, over a tenth of the shortest bond from their places in either grain. So small an energy is sensitive to the k-points. ", "lattice_constants_A": [3.198, 3.198, 5.047], "energy_J_m2": 0.175, "excess_volume_A3_per_A2": 0.09, "repeat's_area_A2": 18.4, "the_boundary's_plane_is": "a mirror", "disturbed_atoms_per_nm2": 10.9, "net_bonds_missing_per_nm2": 0.0, "shortest_distances_A": {"bicrystal": {"Hf–Hf": 2.97}, "bulk": {"Hf–Hf": 3.13}}}, "its_electrons": {"method": "r²SCAN", "percent_reflected_at_0.15_eV_below_the_Fermi_level_at_it_and_0.15_eV_above": [45, 49, 53]}, "structure": {"repeat_in_the_plane_A": [[3.1985, 0.0, 0.0], [-1.5992, 5.7567, 0.0]], "lower_crystal": {"fills_the_heights_below_A": 3.687, "vectors_A": [[-3.1985, 0.0, 0.0], [-1.5992, -5.7567, 0.0], [1.5992, 1.3328, 2.4282]], "atoms_A": [["Hf", 1.599, 3.762, 5.104], ["Hf", 3.198, 6.418, 4.699]]}, "atoms_between_A": [["Hf", 1.599, 0.668, 4.708], ["Hf", 1.599, 3.761, 5.102], ["Hf", 0.0, 2.015, 7.153], ["Hf", 0.0, 5.094, 7.528], ["Hf", 1.599, 3.364, 9.582], ["Hf", 0.0, 0.648, 9.951], ["Hf", 1.599, 2.027, 12.231], ["Hf", 0.0, 4.721, 12.231], ["Hf", 0.0, 0.648, 14.512], ["Hf", 1.599, 3.364, 14.881], ["Hf", 0.0, 5.094, 16.934], ["Hf", 0.0, 2.015, 17.31], ["Hf", 1.599, 3.761, 19.361], ["Hf", 1.599, 0.668, 19.754]], "upper_crystal": {"fills_the_heights_above_A": 20.775, "vectors_A": [[3.1985, 0.0, 0.0], [1.5992, 5.7567, 0.0], [-1.5992, -1.3328, 2.4282]], "atoms_A": [["Hf", 0.0, 1.995, 17.335], ["Hf", -1.599, -0.662, 16.93]]}}, "run_times": ["r²SCAN relaxation between two leads, in our DFT code (26 atoms): 101 s on 16 vCPUs (Intel Xeon Platinum 8488C).", "r²SCAN transmission in our DFT code (38 atoms): 428 s on 16 vCPUs (Intel Xeon 6975P-C).", "PBEsol transmission in our DFT code (38 atoms): 316 s on 16 vCPUs (Intel Xeon).", "LAK transmission in our DFT code (38 atoms): 1,158 s on 16 vCPUs (Intel Xeon 6975P-C).", "PBEsol+SOC transmission in our DFT code (38 atoms): 80 s on one H100."]}